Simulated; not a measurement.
{"material": "a (001) superlattice of rutile TiO₂ and HfO₂, with 1 and 1 planes of cations in turn, stress-free", "wanted": "its permittivity, soft modes and gap, as a capacitor's dielectric", "series": ["a (001) superlattice of rutile TiO₂ and another oxide, with 1 and 1 planes of cations in turn, stress-free: that oxide changes", "a (hkl) superlattice of rutile TiO₂ and HfO₂, with 1 and 1 planes of cations in turn, stress-free: the layers' plane changes", "a (001) superlattice of rutile TiO₂ and HfO₂, stress-free: the number of planes of each changes"], "method": "Plane-wave PAW DFT in VASP 6.6.1 (a patched build, r10), at 0 K and without spin, in a neutral periodic cell, Ti₄Hf₄O₁₆. It has a cutoff of 600 eV, mostly the GW potentials, a correction for Pulay stress, and 16 k-points, moved a quarter of a step off Γ. The learned potential PET-MAD searched for distortions from 34 shaken starts, and PBEsol relaxed its lowest minimum. Each functional relaxed the atoms and the lattice itself, and went on downhill wherever a vibration at Γ was unstable, alone or with a strain, whose stiffness was taken from the learned potential. So only distortions with this cell's period were tried. Force constants are by central differences: along all 69 directions in PBEsol, and along the soft and polar ones (10 in r²SCAN+rVV10 and 10 in the LDA) in the others, with PBEsol's between the rest. Optical permittivities and Born charges are by perturbation theory, which VASP doesn't have for meta-GGAs. So each permittivity that is labelled r²SCAN+rVV10 has that functional's structure and forces, but PBEsol's optical part and Born charges on that structure. For fields of 1 MV/cm, the atoms are relaxed at fixed strain under the field's forces on their zero-field Born charges, with the symmetry that the field leaves. Gaps are on a finer mesh through Γ. A hybrid's is for the r²SCAN+rVV10 structure, as PBEsol's gap there plus the hybrid's change from it on a coarse mesh. The dielectric-dependent hybrid is PBE0 with its share of exact exchange set to 1 over PBEsol's mean optical permittivity there.", "definitions": "Permittivities are relative and at fixed strain, for one domain with classical ions at 0 K, and have no part from moving walls, hopping defects or carriers. a, b and c are the conventional axes of the ideal rutile structure, as this cell deforms them. Where it shears them, values along a, b and c are along the three perpendicular directions that lie nearest to them. A mean is a third of the trace. A numerical range is for every force constant being 0.1 eV/Å² stiffer or softer, and a permittivity is given as over a value where a direction that carries a dipole is too flat to resolve. The permittivity between two fields is the change in electric displacement over the change in field, each applied to the relaxed cell. An axis's soft mode is the lowest transverse vibration that gives at least a tenth of the ions' permittivity along it, or else the one that gives most. Where several give about a tenth, a slight change in the forces can change which that is. A negative frequency is an imaginary one. A polar distortion is one that allows a polarisation which the ions on their ideal sites wouldn't, and may be only a dopant's off-centring. Shifts are from the nearest ideal sites, less the anions' mean shift. Their polarisation has no part from the electrons, and includes that of the atoms that move around a dopant or vacancy, which isn't ferroelectricity. Space groups hold within 0.012 Å, and coordinations are Hoppe's effective ones. A cell's framework is the bonds of the cations on Ti's sites, up to 1.3 times each one's mean length. The cell counts as its phase while it keeps most of the ideal framework's bonds, gains few others, and keeps roughly its shape, so it may be tilted, distorted, or rebuilt around a dopant.", "known_errors": ["Against measurements, where the first method is judged by marks that were set beforehand. In these checks alone, a cell with any polar distortion counts as having a 1/ε of 0, since none of the measured crystals is ferroelectric.", "1/ε of rutile, anatase, SnO₂ and GeO₂ at room temperature, in r²SCAN+rVV10, PBEsol and the LDA: 7 values are off by a mean 27%, 31% and 21%, or with signs −23%, −31% and −19% (mark 20%). That misses.", "1/ε of rutile, titanates and BaZrO₃ under 50 K, in r²SCAN+rVV10, PBEsol and the LDA: 6 values are off by a mean 32%, 49% and 31%, or with signs −27%, −49% and −2.7% (mark 20%). That misses.", "1/ε between undoped oxides or their axes, in r²SCAN+rVV10, PBEsol and the LDA: 20 changes are off by 23%, 24% and 26% of their mean size (mark 50%); the sign is right in 20, 20 and 20 of 20 (mark 80%). That passes. Scored again afterwards, with each polar cell's own permittivity: 20 changes are off by 24%, 26% and 26% of their mean size; the sign is right in 20, 19 and 20 of 20.", "SrTiO₃'s permittivity between ±1 MV/cm at room temperature, from a fit that is probably extrapolated, and which of two directions in rutile a field lowers more, in r²SCAN+rVV10, PBEsol and the LDA: 1 value is off by 39%, 54% and 17%, or with signs 39%, 54% and 17% (mark 30%); the sign is right in 1, 1 and 1 of 1 (mark 100%). That misses.", "Undoped oxides' soft modes at room temperature, in r²SCAN+rVV10, PBEsol and the LDA: 11 values are off by a mean 17%, 27% and 15%, or with signs −14%, −27% and −9% (mark 15%). That misses.", "Undoped oxides' lattice constants at room temperature, in r²SCAN+rVV10, PBEsol and the LDA: 12 values are off by a mean 0.2%, 0.3% and 1.2%, or with signs −0.2%, −0.3% and −1.2% (mark 0.5%). That passes.", "Undoped oxides' optical permittivity, which for the first method is PBEsol's on its structure, in r²SCAN+rVV10, PBEsol and the LDA: 7 values are off by a mean 15%, 16% and 15%, or with signs 15%, 16% and 15% (mark 10%). That misses.", "Undoped oxides' gaps, mostly optical ones, in HSE06, the dielectric-dependent hybrid, r²SCAN+rVV10, PBEsol and the LDA: 18 values are off by a mean 8%, 6%, 29%, 42% and 40%, or with signs −2.6%, 3.0%, −29%, −42% and −40% (mark 10%); 11 changes are off by 38%, 20%, 38%, 48% and 43% of their mean size (mark 50%); the sign is right in 10, 11, 10, 9 and 10 of 11 (mark 80%). That passes.", "No superlattice has a check against measurements.", "Undoped rutile TiO₂ is much too soft here. Its permittivity in r²SCAN+rVV10 is about 270 along a and 440 along c, against a measured 90 and 167 at room temperature, and 115 and 251 at 4 K (Samara and Peercy). So it probably turns polar too readily with strain or dopants. In PBEsol even the stress-free crystal distorts, by its vibration at (½, ½, ¼), which the real one doesn't.", "A ferroelectric cell's permittivity is that of one frozen domain. So a dopant or strain that makes it more polar can lower it here, and yet raise it at room temperature, by bringing the Curie point nearer. No such permittivity has a check against measurements.", "A finer k-mesh moved a soft mode's force constant by up to 0.1 eV/Å² in rutile, anatase and SrTiO₃, which is about 3% of a permittivity of 100, and 30% of one of 1,000. Equivalent axes can differ by as much. Four cases were repeated whole on finer meshes, which moved their gaps by under 1%.", "In the first 63 repeats in Quantum ESPRESSO, with other potentials, PBEsol's 1/ε differed by a median 3%. Soft crystals differed more: KTaO₃'s permittivity was about 330 here and 2,500 there, and BaO's 109 and 75.", "The learned potential slightly favours polar forms. Of the first 135 cells that were searched again from another seed, two ended lower, by 1 and 4 meV per formula unit. "], "doubts": ["Some of these results are doubtful; see the notes after them."], "static_permittivity_normal_to_the_layers": {"r²SCAN+rVV10": 30.3, "PBEsol": 28.7, "LDA": 33.2}, "static_permittivity_along_a_b_c": {"r²SCAN+rVV10": [36.2, 36.2, 30.3], "PBEsol": [37.9, 37.9, 28.7], "LDA": [37.6, 37.6, 33.2]}, "mean_static_permittivity": {"r²SCAN+rVV10": 34.2, "PBEsol": 34.8, "LDA": 36.1}, "principal_static_permittivities": {"r²SCAN+rVV10": [30.3, 34.0, 38.4], "PBEsol": [28.7, 36.6, 39.2], "LDA": [33.2, 36.4, 38.8]}, "optical_permittivity_along_a_b_c": {"PBEsol on the r²SCAN+rVV10 structure": [5.62, 5.62, 5.99], "PBEsol": [5.57, 5.57, 5.88], "LDA": [5.69, 5.69, 6.1]}, "normal to the layers": {"static_permittivity's_numerical_range": {"r²SCAN+rVV10": [30.1, 30.5], "PBEsol": [28.5, 28.9], "LDA": [32.9, 33.5]}, "permittivity_between_fields_of_±1_MV_per_cm": {"r²SCAN+rVV10": 30.3, "PBEsol": 28.7, "LDA": 33.2}, "polarisation_gained_in_each_field_uC_per_cm2": {"r²SCAN+rVV10": [2.53, 2.66], "PBEsol": [2.42, 2.49], "LDA": [2.76, 2.94]}, "energy_stored_in_each_field_J_per_cm3": {"r²SCAN+rVV10": [1.26, 1.34], "PBEsol": [1.21, 1.24], "LDA": [1.35, 1.48]}}, "soft_mode_along_a_b_c_per_cm": {"r²SCAN+rVV10": [195, 195, 299], "PBEsol": [184, 184, 302], "LDA": [186, 186, 292]}, "its_share_of_the_ions'_permittivity": {"r²SCAN+rVV10": [0.39, 0.39, 0.95], "PBEsol": [0.42, 0.42, 0.92], "LDA": [0.4, 0.4, 0.95]}, "the_cell's_lowest_and_highest_optical_vibration_per_cm": {"PBEsol": [-11, 812]}, "gap_eV": {"r²SCAN+rVV10": 3.02, "PBEsol": 2.67, "LDA": 2.56, "HSE06": 4.24, "dielectric-dependent hybrid": 4.25}, "dielectric-dependent_hybrid's_share_of_exact_exchange": 0.174, "space_group": {"r²SCAN+rVV10": "Cmm2, with a polar distortion", "PBEsol": "Cmm2, with a polar distortion", "LDA": "Cmm2, with a polar distortion"}, "a_b_c_A": {"r²SCAN+rVV10": [4.699, 4.699, 3.125], "PBEsol": [4.706, 4.706, 3.125], "LDA": [4.668, 4.668, 3.095]}, "angles_deg": {"r²SCAN+rVV10": [90.0, 90.0, 91.2], "PBEsol": [90.0, 90.0, 91.3], "LDA": [90.0, 90.0, 91.0]}, "volume_per_formula_unit_A3": {"r²SCAN+rVV10": 34.49, "PBEsol": 34.58, "LDA": 33.71}, "mean_polar_shift_of_Ti_along_a_b_c_A": {"r²SCAN+rVV10": [0.0, 0.0, 0.209], "PBEsol": [0.0, 0.0, 0.23], "LDA": [0.0, 0.0, 0.195]}, "polarisation_of_the_ions'_shifts_by_formal_charges_uC_per_cm2": {"r²SCAN+rVV10": 20.5, "PBEsol": 22.5, "LDA": 19.3}, "what_explains_them_in_r²SCAN+rVV10": {"by_element": {"Hf": {"mean_bond_A": 2.071, "shortest_bond_A": 2.059, "coordination": 6.0, "largest_shift_A": 0.01, "mean_PBEsol_born_charge_along_a_b_c_e": [6.05, 6.05, 6.2]}, "Ti": {"mean_bond_A": 1.934, "shortest_bond_A": 1.853, "coordination": 5.1, "largest_shift_A": 0.21, "mean_PBEsol_born_charge_along_a_b_c_e": [5.34, 5.34, 6.05]}, "O": {"largest_shift_A": 0.07, "mean_PBEsol_born_charge_along_a_b_c_e": [-2.85, -2.85, -3.06]}}, "framework's_bonds": {"ideal": 48, "lost": 0, "new": 0}, "valence_edge": {"over_the_mean_potential_at_the_oxygen_cores_eV": 122.45, "elements'_shares": {"O": 0.99}}, "conduction_edge": {"over_the_mean_potential_at_the_oxygen_cores_eV": 125.47, "elements'_shares": {"Ti": 0.81, "Hf": 0.11, "O": 0.08}}}, "changes": {"from": "rutile TiO₂, stress-free", "1000 over the mean static permittivity": {"r²SCAN+rVV10": 26.1, "PBEsol": 26.6, "LDA": 23.6, "methods_agree_on_the_sign": "yes"}, "the gap, in eV": {"r²SCAN+rVV10": 0.81, "PBEsol": 0.8, "LDA": 0.72, "HSE06": 0.84, "dielectric-dependent hybrid": 1.25, "methods_agree_on_the_sign": "yes"}}, "wholly_in_r²SCAN+rVV10": {"method": "The same structure and force constants, with r²SCAN+rVV10's own optical permittivity and Born charges, from finite fields on a k-mesh of their own. In tests in PBEsol, such meshes made the optical permittivity 2 to 3% too low.", "static_permittivity_along_a_b_c": [34.6, 34.6, 28.6], "optical_permittivity_along_a_b_c": [4.96, 4.96, 5.37]}, "r²SCAN+rVV10_structure": {"cell_A": [[4.651, 4.651, 0.0], [4.746, -4.746, 0.0], [-4.698, 0.048, -6.251]], "fractional_positions": {"Hf": "0.3770 0.8770 0.7540; 0.1270 0.6270 0.2540; 0.8770 0.3770 0.7540; 0.6270 0.1270 0.2540", "Ti": "0.2362 0.2362 0.4725; 0.9862 0.9862 0.9725; 0.7362 0.7362 0.4725; 0.4862 0.4862 0.9725", "O": "0.3783 0.1892 0.7566; 0.3783 0.5674 0.7566; 0.0475 0.7526 0.5052; 0.4577 0.7526 0.5052; 0.1283 0.3174 0.2566; 0.1283 0.9392 0.2566; 0.2077 0.5026 0.0052; 0.8783 0.0674 0.7566; 0.8783 0.6892 0.7566; 0.5475 0.2526 0.5052; 0.9577 0.2526 0.5052; 0.6283 0.4392 0.2566; 0.2975 0.0026 0.0052; 0.7077 0.0026 0.0052; 0.6283 0.8174 0.2566; 0.7975 0.5026 0.0052"}}, "notes_on_the_results": {"doubts": ["In r²SCAN+rVV10, PBEsol and the LDA the cell is polar, so its permittivity may be a frozen ferroelectric's, and far from that at room temperature.", "In PBEsol a vibration is so flat that the space group, and the directions of any tilts or polarisation, aren't settled."]}, "run_times": ["a search with the learned potential PET-MAD (24 atoms): 82 s on 16 vCPUs (AMD EPYC).", "PBEsol relaxation in VASP, 2 runs (24 atoms): 212 to 343 s each on 16 vCPUs (AMD EPYC).", "PBEsol forces on displaced atoms in VASP, 2 runs (24 atoms): 673 to 704 s each on 16 vCPUs (AMD EPYC).", "r²SCAN+rVV10 relaxation in VASP (24 atoms): 1,500 s on 16 vCPUs (AMD EPYC).", "PBEsol permittivity and Born charges by perturbation theory in VASP, 2 runs (24 atoms): 1,113 to 1,253 s each on 16 vCPUs (AMD EPYC).", "r²SCAN+rVV10 forces on displaced atoms in VASP, 3 runs (24 atoms): 458 to 1,090 s each on 16 vCPUs (AMD EPYC).", "r²SCAN+rVV10 relaxation under constant forces in VASP, 2 runs (24 atoms): 822 to 1,448 s each on 16 vCPUs (AMD EPYC).", "r²SCAN+rVV10 levels on a fine mesh in VASP (24 atoms): 509 s on 16 vCPUs (AMD EPYC).", "PBEsol relaxation under constant forces in VASP, 2 runs (24 atoms): 285 to 303 s each on 16 vCPUs (AMD EPYC).", "PBEsol levels on a fine mesh in VASP, 2 runs (24 atoms): 181 to 619 s each on 16 vCPUs (AMD EPYC, Intel Xeon).", "LDA relaxation in VASP (24 atoms): 765 s on 16 vCPUs (AMD EPYC).", "LDA forces on displaced atoms in VASP (24 atoms): 574 s on 16 vCPUs (AMD EPYC).", "LDA permittivity and Born charges by perturbation theory in VASP (24 atoms): 1,268 s on 16 vCPUs (AMD EPYC).", "LDA relaxation under constant forces in VASP, 2 runs (24 atoms): 247 to 331 s each on 16 vCPUs (AMD EPYC).", "LDA levels on a fine mesh in VASP (24 atoms): 268 s on 16 vCPUs (Intel Xeon).", "HSE06 single point in VASP (24 atoms): 1,042 s on 32 vCPUs (Intel Xeon).", "dielectric-dependent hybrid single point in VASP (24 atoms): 945 s on 32 vCPUs (AMD EPYC).", "r²SCAN+rVV10 permittivity and Born charges in finite fields in VASP (24 atoms): 1,233 s on 32 vCPUs (AMD EPYC)."]}